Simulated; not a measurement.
{"formula": "Hf2IrPt", "space_group": "Cmcm", "property": "Bader charges", "method": {"name": "r²SCAN, with Bader's analysis of the density", "program": "our DFT code", "known_error": "In our tests on over 100 crystals, our DFT code's and VASP's mean charges of an element differed by 0.01 e in the median, and by about 0.3 e at most, in perchlorates, where our DFT code's match a calculation with all the electrons."}, "notes": ["A Bader charge is not an oxidation state: in a salt it's usually smaller, and in an alloy it also counts how the atoms share the space.", "Our own script averages the atoms' charges, and gives any maximum of the density on a bond between two like atoms of a non-metal or metalloid to those atoms.", "Electrons between the atoms, as in an electride, count as an atom's unless the density has a maximum there.", "The values leave out spin–orbit coupling."], "structure": {"cell": {"a": 3.527, "b": 19.392, "c": 4.284}, "sites": [["Hf", "4c", 0, 0.0634, 0.25], ["Hf", "4c", 0, 0.8035, 0.25], ["Ir", "4c", 0, 0.6668, 0.25], ["Pt", "4c", 0, 0.4451, 0.25]], "relaxed_in": "r²SCAN", "starting_structure": "a calculated one from the Open Quantum Materials Database"}, "values": {"mean_charges_e": {"Hf": 1.82, "Ir": -2.07, "Pt": -1.57}, "mean_basin_volumes_Å3": {"Hf": 12.9, "Ir": 25.1, "Pt": 22.4}}, "ground_state": {"method": "r²SCAN", "program": "our DFT code", "energy_above_hull_meV_per_atom": 66, "magnetic_order": "none"}, "run_times": {"this_property": ["Our DFT code, r²SCAN single point with Bader charges (8 atoms, 640 k-points): 78 s on 4 vCPUs (Intel Xeon)."]}}